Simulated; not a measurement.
{"material": "amorphous B₇₅Si₂₅ at 2.494 g/cm³", "nominal_atomic_percent": {"B": 75.0, "Si": 25.0}, "how_its_cells_were_made": "Learned potentials (NEPs) cooled 6 melts of about 100 atoms (starting temperature 2200 to 2600 K) at 4.8 to 21 K/ps, at the stated density. Of several coolings of each, the amorphous one of lowest energy was annealed by the learned potential PET-MAD. The amorphous ones were 6 from NEP89. VASP, in r²SCAN+rVV10 without spin, then relaxed each glass's atoms at 0 K. Springs hindered gas molecules from forming while it was hot. The density is an input. So fast a quench leaves far more dangling bonds than a real film has, and the composition may really crystallise or unmix.", "cell": "Number 1 of 6. One cell's values scatter about the glass's.", "atoms_in_the_cell": {"B": 74, "Si": 25}, "structure": {"method": "A learned potential's quench, last relaxed in r²SCAN+rVV10 by our DFT code.", "cubic_cell_side_angstrom": 10.0, "positions_angstrom": {"B": [[2.44, 4.08, 1.51], [9.43, 5.8, 1.77], [7.01, 5.52, 8.72], [6.35, 9.04, 2.36], [2.93, 8.7, 5.57], [6.53, 8.36, 9.17], [5.6, 2.84, 1.49], [1.84, 1.81, 8.07], [3.12, 1.68, 9.43], [7.21, 7.35, 5.53], [7.12, 3.0, 0.76], [5.84, 8.32, 6.06], [2.77, 6.95, 5.22], [0.09, 8.72, 9.63], [5.8, 6.73, 9.33], [7.52, 7.03, 9.09], [6.06, 2.53, 7.7], [3.35, 8.94, 8.61], [6.7, 4.24, 1.85], [1.75, 8.16, 9.27], [0.73, 6.17, 2.84], [0.78, 0.48, 7.23], [1.7, 3.82, 4.4], [9.54, 2.93, 2.34], [2.9, 8.92, 0.38], [7.03, 2.39, 9.21], [4.42, 6.16, 5.1], [3.63, 5.85, 2.13], [9.08, 8.53, 3.52], [7.83, 8.14, 2.4], [4.62, 8.89, 4.91], [2.59, 0.58, 0.82], [3.39, 0.62, 8.04], [5.55, 7.31, 4.63], [8.71, 9.78, 4.68], [2.18, 4.98, 2.95], [2.79, 4.76, 6.94], [3.44, 5.84, 3.79], [2.33, 9.35, 7.16], [1.73, 6.06, 6.3], [9.02, 5.56, 3.55], [9.49, 4.27, 0.98], [0.06, 1.49, 8.49], [9.78, 0.4, 0.07], [7.18, 0.54, 4.59], [5.76, 0.07, 5.49], [1.52, 5.63, 4.39], [0.9, 3.41, 1.2], [4.47, 4.55, 4.58], [1.63, 3.05, 2.8], [9.49, 9.82, 8.42], [1.33, 4.96, 7.76], [7.46, 9.17, 5.92], [8.89, 3.72, 3.83], [1.21, 9.29, 0.78], [6.39, 7.31, 2.98], [0.73, 8.77, 7.86], [8.1, 7.01, 3.9], [3.97, 0.14, 9.73], [0.07, 4.39, 4.91], [5.05, 8.39, 3.28], [8.39, 4.42, 2.32], [7.94, 9.84, 3.02], [3.56, 6.31, 6.64], [8.74, 2.6, 8.11], [8.79, 8.07, 5.15], [0.35, 2.8, 4.12], [1.96, 3.39, 7.43], [4.46, 4.86, 6.29], [6.69, 1.48, 0.74], [7.37, 1.53, 7.87], [5.64, 10.0, 3.75], [7.54, 2.8, 6.74], [0.99, 5.2, 1.1]], "Si": [[8.05, 6.23, 7.05], [1.21, 1.89, 0.08], [8.75, 7.45, 0.65], [5.7, 5.9, 1.74], [8.61, 1.19, 1.63], [9.44, 4.27, 6.88], [0.11, 7.39, 6.58], [3.29, 3.12, 5.64], [2.67, 1.35, 2.67], [4.65, 7.67, 7.74], [2.01, 9.75, 4.16], [7.64, 9.6, 7.84], [0.93, 8.29, 2.6], [0.28, 0.96, 5.21], [6.04, 4.41, 7.42], [5.83, 9.75, 0.47], [4.89, 1.57, 2.9], [3.38, 7.9, 2.12], [4.7, 1.41, 6.68], [7.51, 2.56, 4.78], [5.81, 3.59, 3.59], [8.23, 4.12, 9.46], [3.96, 3.34, 0.37], [1.77, 6.12, 9.44], [4.05, 5.69, 9.98]]}}, "density": {"method": "It's an input.", "g_per_cm3": 2.49}, "pressure": {"method": "The static pressure at that density, in r²SCAN+rVV10 by our DFT code.", "known_error": "It was within 1.5 GPa of VASP's in 19 films. It depends on the quench, and isn't a prediction of a deposited film's stress.", "gpa": -1.2}, "thermal_conductivity": {"method": "Calculated by the harmonic theory of Allen and Feldman, in r²SCAN+rVV10 without spin, by our plane-wave PAW DFT code. That relaxed the cell's atoms again at its volume, to 0.003 eV/Å, and found its force constants by perturbation theory, at 500 eV and the k-point (¼, ¼, ¼). They were interpolated to 4×4×4 wavevectors. The long-ranged forces of the Born charges are left out in this cell, where the filled and empty levels at that k-point, which may be a defect's, lie within 0.5 eV, and the levels there are smeared by 0.05 eV. A mode's diffusivity sums its couplings to the others by the heat flux, and we gave that sum's delta function a Gaussian's standard deviation of 1.8 meV, which is four spacings of the lower half of the modes. The modes have Bose–Einstein statistics, and the structure is frozen at every temperature. Anharmonicity, the long free paths of sound waves, any electrons' heat and a film's interfaces are left out.", "known_error": "It failed its check, and can read far too low. For 17 films of silicon nitride, silicon and carbon at room temperature, it gave a median 0.7 of the measured value, and 0.4 to 1.0 for eight in ten. It told them apart no better than one constant does. Hydrogenated silicon came out at a third of the measured value, and a bulk diamond-like carbon at under a tenth. Three carbon films read 0.8 to 1.5 at room temperature, and 0.4 to 0.9 at 100 K.", "cautions": ["Some of these results are doubtful; see the notes after them."], "at_300_k_w_per_m_k": 1.06, "along_x_y_and_z_at_300_k_w_per_m_k": [1.04, 1.12, 1.02], "by_temperature_w_per_m_k": {"100 K": 0.447, "150 K": 0.696, "200 K": 0.867, "250 K": 0.982, "300 K": 1.06, "400 K": 1.15, "500 K": 1.2, "600 K": 1.23}, "notes_on_the_results": {"cautions": ["In this cell, halving or doubling the Gaussian changes the value at 100 K by 22%."]}}, "run_times": ["r²SCAN+rVV10 relaxation, perturbation theory and Allen–Feldman sums in our DFT code (99 atoms): 346 s on 16 vCPUs (AMD EPYC)."]}